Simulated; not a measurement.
{"formula": "RbI", "space_group": "Fm-3m", "property": "an insulator's quasiparticle gap, as photoemission measures it", "method": {"name": "G₀W₀, starting from the crystal as relaxed in r²SCAN+rVV10", "program": "dft", "settings": {"start": "r²SCAN"}, "as_run": ["G₀W₀ from r²SCAN, by the DFT code, on the structure that r²SCAN+rVV10 relaxed in the DFT code, with the screening's full dependence on frequency and without spin–orbit coupling or phonons."], "by_quantity": ["band gap, least direct gap: G₀W₀ from r²SCAN"], "in_general": "One step of many-body perturbation theory corrects a starting functional's band edges for screened exchange and correlation. Excitons, phonons and spin–orbit coupling, which usually lower absorption edges, are left out. Started from r²SCAN it averaged 0.1 eV above 24 simple solids' measured gaps, and started from HSE06 0.3, scattering by 0.2. From r²SCAN, shallow filled d levels left gaps too narrow, by 1.4 eV in CuCl and 0.5 in ZnO, probably partly because our basis is incomplete. The DFT code calculates the quasiparticle levels. Our own scripts extrapolate them in plane waves and k-points, interpolate the corrections onto the crystal's denser bands, and for heavy atoms may estimate spin–orbit coupling from its effect in r²SCAN."}, "notes": ["G₀W₀ from r²SCAN, by the DFT code, on the structure that r²SCAN+rVV10 relaxed in the DFT code, with the screening's full dependence on frequency and without spin–orbit coupling or phonons."], "values": {"band_gap_by_G₀W₀_from_r²SCAN_in_eV": 6.51, "least_direct_gap_by_G₀W₀_from_r²SCAN_in_eV": 6.51, "excess_of_the_least_direct_gap_over_the_band_gap_by_G₀W₀_from_r²SCAN_in_eV": 0}, "structure": {"cell": {"a": 7.303}, "sites": [["Rb", "4a", 0, 0, 0], ["I", "4b", 0.5, 0.5, 0.5]], "relaxed_in": "r²SCAN+rVV10", "starting_structure": "a measured one from the Crystallography Open Database"}, "notes_on_the_results": {"notes": ["Band gap by G₀W₀: 6.51 eV, direct, at Γ.", "In r²SCAN without rVV10, G₀W₀'s two edge states lie 4.54 eV apart. With bare exact exchange in place of r²SCAN's exchange and correlation they would lie 10.6 eV apart, so screening takes back 4.1 eV. The quasiparticles' weights Z are 0.82 at the top and 0.86 at the bottom.", "Convergence: 64 k-points, with the screening and the empty bands cut off at 100 eV, give an unconverged 6.35 eV. Extrapolating the mesh, from 27 and 64 points, changes that by −0.01 eV. Extrapolating the basis, by runs with harder PAW files and cutoffs of up to 400 eV on a coarser mesh, and by a remainder that is fitted to higher cutoffs in small cells, changes it by +0.17 eV. The numerical error is about ±0.05 eV, mostly from the basis.", "Spin–orbit coupling narrows r²SCAN's gap by 0.31 eV, and with its effect on each edge G₀W₀ would give about 6.20 eV."], "on_the_method": {"caveats": ["The numerical error is about ±0.05 eV, mostly from the basis."], "uncertainty_of_the_calculation": {"band gap": "0.05 eV"}}}, "run_times": {"this_calculation": ["G₀W₀@r²SCAN quasiparticle energies with their ground state, 6 runs (2 atoms): from 5 s (3×3×3 k-mesh, 234 bands, 100 eV screening cutoff) to 6.0 min (2×2×2 k-mesh, 1,782 bands, 400 eV screening cutoff) on 4 vCPUs (Intel Xeon), summing to 8.8 min.", "r²SCAN+rVV10 single point with band energies (2 atoms, 5×5×5 k-mesh, bands at 3 k-points): 3 s on 4 vCPUs (Intel Xeon).", "r²SCAN single point, 2 runs (2 atoms): 4 s (5×5×5 k-mesh) and 4 s (7×7×7 k-mesh) on 4 vCPUs (Intel Xeon).", "r²SCAN single point with band energies, 2 runs (2 atoms, 5×5×5 k-mesh): 3 s (bands at 2 k-points) and 5 s (bands at 29 k-points) on 4 vCPUs (Intel Xeon).", "r²SCAN+SOC single point with band energies (2 atoms, 5×5×5 k-mesh, with a search for the band edges over many further k-points): 7 s on 4 vCPUs (Intel Xeon).", "Together these used 37 vCPU-minutes."]}}